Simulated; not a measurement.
{"formula": "NaO2", "space_group": "Pbca", "property": "a calculation that gave no result", "of": {"calculation": "magnetocrystalline anisotropy", "settings": {"functional": "r2SCAN", "self-consistent": true}}, "method": {"name": "magnetocrystalline anisotropy, for the crystal as relaxed in r²SCAN", "program": "dft"}, "notes": ["The remaining notes are on the crystal's structure and ground state.", "The crystal's structure is within 0.1 Å of space group Cmce.", "Where the moments lie on non-metals, the gap in r²SCAN can be far narrower than a hybrid functional's.", "r²SCAN can choose the wrong magnetic order, or give one to a crystal that really has none."], "caution": "The crystal's structure or ground state is in some doubt; see the notes after the results.", "structure": {"cell": {"a": 4.826, "b": 5.623, "c": 5.623}, "sites": [["Na", "4a", 0, 0, 0], ["O", "8c", 0.0039, 0.0858, 0.4177]], "relaxed_in": "r²SCAN", "starting_structure": "a calculated one from the Materials Project"}, "ground_state": {"method": "r²SCAN", "program": "dft", "energy_above_hull_meV_per_atom": 0, "magnetic_order": "ferromagnetic", "kind_of_order_is_decided_in_this_method": false}, "notes_on_the_results": {"notes": ["The anisotropy is not settled, since with spin–orbit coupling it is left with under 0.1 eV of gap. The finest k-mesh has 108 points, with a smearing of 0.05 eV.", "The remaining notes are on the crystal's structure and ground state.", "The crystal's relaxation moved far from the starting structure.", "The crystal's relaxation began in space group Pa-3 with 12 atoms in the primitive cell, and didn't keep that symmetry.", "The magnetic order is undecided, since an order that lay near or below parallel spins in rougher runs has no final run on this structure.", "The gap depends on the magnetic order: on the k-points of the final runs in r²SCAN, an order with opposed spins at +3.5 meV per O has a gap about 0.4 eV wider than the given order's."]}, "run_times": {"this_calculation": ["r²SCAN single point with force-theorem magnetic anisotropy, stopped by an error (12 atoms, 108 k-points, spin-polarised): 19 s on 16 vCPUs (AMD EPYC).", "r²SCAN single point (12 atoms, 108 k-points, spin-polarised): 14 s on 4 vCPUs (AMD EPYC).", "pymatgen, Ewald sums of magnetic dipoles: 2 s on 4 vCPUs (AMD EPYC).", "r²SCAN+SOC single point (12 atoms, 108 k-points): 35 s on 16 vCPUs (AMD EPYC).", "Together these used 15 vCPU-minutes."]}}